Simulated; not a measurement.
{"step": "CCHCCHC* → CCHC* + CHC*", "face": "Co(0001)", "about": "Part of a network of reactions for the thermal atomic layer deposition of Co on itself. The slab was cut from the crystal at rev-vdW-DF2's lattice (a = 2.478, c = 4.003 Å), and is 6.0 Å thick, with its lowest 50% of atoms held. It's a magnet in rev-vdW-DF2, with up to 1.7 μB on an atom, and the learned potentials that proposed its structures take no spin. In rev-vdW-DF2's tests of this slab with Cl, CO and an adatom, a finer k-mesh than the energies' moved an energy of adsorption by up to 0.02 eV (1.2%), a wider cell (where the site was the same) by 0.01 eV (0.7%), and more held layers by 0.02 eV (0.9%), where the percentages are of those energies' mean size. r²SCAN+rVV10 makes the clean slab a stronger magnet than rev-vdW-DF2 does (1.80 μB an atom against 1.67), and can stand apart on it: counted from CH₄ and H₂, it puts a C atom 0.67 eV higher, against at most 0.13 on the pure metals without spin.", "method": "Plane-wave PAW DFT in our DFT code. rev-vdW-DF2 made the structures and vibrations, from starts that learned potentials proposed, and r²SCAN+rVV10, optB88-vdW and RPBE are single points on those structures. optB88-vdW is close kin to rev-vdW-DF2, so their agreement shows little, and RPBE has no dispersion, so it binds large fragments too weakly. A star marks what is adsorbed. Each fragment is alone in its cell on a clean face, where a film that grows is crowded and rough. Energies are electronic, with no zero-point energy unless they say so. The slab is Co64, with its lowest 32 atoms held, in a cell of 0.85 nm² by 22.5 Å, with a dipole correction. Its k-mesh is 2×2 shifted for structures and 3×3 shifted for energies, which are extrapolated from a Gaussian smearing of 0.2 eV. Each energy had a search for lower electronic states. rev-vdW-DF2's also tested for a magnet, and the other methods have spin only where it found one. Wavenumbers are with the slab held still, so by the reduced mass the stretch of a bond to one of its atoms is too low, by up to about half where that atom is much the lighter. Reactants and products are each at their lowest found, and apart, from runs that aren't among those timed here. Atoms count as bonded within 1.22 times the sum of their covalent radii plus 0.1 Å, and hollows of different stacking aren't told apart.", "search": "The learned potential PET-MAD began 18 scans and 40 guesses with the bonds half made, and refined the lowest, which it also tried at 24 other places. Another learned potential climbed from 32 copies of the lowest tops. DFT tried 2 of the lowest paths, and a lower one may exist. Moves between sites and conformers are taken to be faster than the step. One calculator jumped between all these structures, which is the likely cause of any warning on its trajectory's energy.", "known_errors": ["Against 15 barriers of small molecules on Ru, Rh, Ir and NiAl, derived from measurements (three are those of functionals that match molecular beams, one of them RPBE), the mean absolute error was 0.41 eV (46% of the mean size) in rev-vdW-DF2, 0.50 (55%) in r²SCAN+rVV10, 0.35 (39%) in optB88-vdW and 0.16 (18%) in RPBE. On average rev-vdW-DF2 put the 7 from the gas 0.56 eV (77%) too low, the 5 splittings on the surface 0.29 eV (31%) too low and the 3 recombinations 0.28 eV (22%) too high. In rev-vdW-DF2, 29 differences between them of over 0.2 eV (0.87 on average) were 58% off, and 86% had the right sign. So rev-vdW-DF2 missed our pass mark (0.2 eV and 25%, with differences under 50% off and 85% right in sign). RPBE met it. Trends between faces are barely tested. No measured case had a halogen, a precursor or a large ligand, or was on Mo or a silicide.", "A random 162 steps were searched again on PET-MAD alone, about three times as hard and from another seed. In rev-vdW-DF2 its top was over 0.1 eV lower (about 14% of a typical barrier) in 24, and that much higher in 11. Only 10 of the lower ones were converged saddles that lead to the products, and those were at most 0.5 eV lower.", "As a test of the program alone, VASP made r²SCAN+rVV10 single points on the same structures for 1099 steps of smaller fragments without spin. Its barriers differed from our DFT code's by a mean 0.004 eV (0.6% of their mean size), and by at most 0.03."], "outcome": "The top is a saddle that was converged on DFT's forces, with a negative curvature along its mode. DFT relaxations from its two sides gave the structures before and after it. Those could stop at 0.05 eV/Å, so either may be a shelf and no true minimum.", "top_above_the_reactants_eV": {"rev-vdW-DF2": 1.21, "r²SCAN+rVV10": 1.17, "optB88-vdW": 1.25, "RPBE": 1.27, "range": "0.10 eV, 8% of their mean size (0.08 eV without RPBE)"}, "reaction_energy_eV": {"rev-vdW-DF2": 0.32, "r²SCAN+rVV10": 0.24, "optB88-vdW": 0.35, "RPBE": 0.33, "range": "0.11 eV, 35% of their mean size (0.11 eV without RPBE)", "signs": "agree"}, "rates": {"about": "By transition-state theory, at kT/h over the highest in free energy of the top and the two sides, with no tunnelling, diffusion or count of equivalent paths. Where two fragments meet, a constant is per site, and is to be multiplied by both coverages. The adsorbate's atoms vibrate harmonically on a rigid slab, with imaginary modes and those under 50 cm⁻¹ raised to that, which understates the entropy of what is loosely bound.", "°C": [200, 300, 400], "forward": {"rev-vdW-DF2_zero_point_change_to_the_top_eV": -0.08, "rev-vdW-DF2_prefactor_over_the_top_at_300_°C_per_s": "1.4e+13", "log10_rate_constant_per_s": {"rev-vdW-DF2": [1.0, 3.2, 4.7], "r²SCAN+rVV10": [1.5, 3.6, 5.1], "optB88-vdW": [0.6, 2.9, 4.5], "RPBE": [0.4, 2.7, 4.3], "range": [1.1, 0.9, 0.8], "range_without_RPBE": [0.9, 0.7, 0.6]}}, "backward": {"rev-vdW-DF2_zero_point_change_to_the_top_eV": -0.01, "rev-vdW-DF2_prefactor_over_the_top_at_300_°C_per_s": "8.3e+12", "log10_rate_constant_per_s": {"rev-vdW-DF2": [3.4, 5.1, 6.3], "r²SCAN+rVV10": [3.1, 4.8, 6.0], "optB88-vdW": [3.4, 5.1, 6.3], "RPBE": [3.0, 4.7, 6.0], "range": [0.4, 0.4, 0.3], "range_without_RPBE": [0.3, 0.3, 0.3]}}}, "in_rev-vdW-DF2": {"apart": {"CCHCCHC*": "C to 3 Co (×3); C to 1 Co (×2)", "CHC*": "C to 3 Co (×2)", "CCHC*": "C to 3 Co (×2); C to 1 Co"}, "along_the_path": {"before": {"eV_against_the_top_on_the_structures_mesh": -1.2, "parting_C2–C4_Å": 1.45, "bonded": "C to 3 Co (×3); C to 1 Co (×2)"}, "top": {"eV_against_the_top_on_the_structures_mesh": 0.0, "parting_C2–C4_Å": 2.08, "bonded": "C to 3 Co (×3); C to 2 Co; C to 1 Co"}, "after": {"eV_against_the_top_on_the_structures_mesh": -0.04, "parting_C2–C4_Å": 2.42, "bonded": "C to 3 Co (×3); C to 2 Co; C to 1 Co"}}, "at_the_top": {"bonds_to_the_slab_Å": {"C1–Co(s)": [1.78, 2.0, 2.0], "C2–Co(s)": [2.06, 2.13], "C4–Co(s)": [1.86, 1.9, 1.91], "C5–Co(s)": [2.08], "C7–Co(s)": [1.86, 1.88, 1.95]}, "own_bonds_Å": {"C1–C2": 1.34, "C2–H3": 1.08, "C4–C5": 1.43, "C5–H6": 1.1, "C5–C7": 1.43}, "bader_charge_e": -1.54, "bader_charges_e": {"C1": -0.47, "C2": -0.26, "H3": 0.13, "C4": -0.46, "C5": -0.06, "H6": 0.07, "C7": -0.5}, "work_function_eV": {"clean": 5.21, "with_it": 4.63}, "d_band_centre_of_the_bonded_atoms_when_clean_eV": -1.39, "moment_of_the_cell_μB": {"clean": 106.89, "with_it": 101.89}, "largest_move_of_a_slab_atom_Å": 0.23, "wavenumbers_cm-1": "70i 222 273 299 317 368 404 443 471 481 494 593 695 795 925 1073 1191 1201 1423 3026 3152", "structure_Å": "C1 0.00 0.00 1.29; C2 -1.11 0.55 1.80; H3 -1.59 0.65 2.77; C4 -1.63 2.48 1.23; C5 -1.83 3.68 1.98; H6 -1.22 4.01 2.82; C7 -2.72 4.51 1.22; Co(s) -1.51 -0.51 0.09; Co(s) -0.22 1.68 0.23; Co(s) 1.13 -0.53 0.02; Co(s) -2.77 1.63 0.03; Co(s) -1.38 3.86 -0.04; Co(s) -3.98 3.79 0.03; Co(s) -2.69 5.98 0.08"}}, "doubts": ["Some of these results are doubtful; see the notes after them."], "notes_on_the_results": {"doubts": ["CCHCCHC* changes the cell's moment by -4.6 μB in rev-vdW-DF2, but by -2.6 in r²SCAN+rVV10, so their magnetic states may differ.", "The top changes the cell's moment by -5.0 μB in rev-vdW-DF2, but by -2.5 in r²SCAN+rVV10, so their magnetic states may differ."]}, "run_times": ["a search for a fragment's poses with the learned potential PET-MAD (71 atoms): 684 s on 16 vCPUs (Intel Xeon).", "a search for a step's saddles with the learned potential PET-MAD (71 atoms): 415 s on 16 vCPUs (Intel Xeon).", "rev-vdW-DF2 search for a saddle and its ends in our DFT code, with the learned potential PET-MAD choosing the steps (71 atoms): 859 s on 16 vCPUs (AMD EPYC).", "rev-vdW-DF2 relaxation of a slab in our DFT code (64 atoms): 82 s on 16 vCPUs (Intel Xeon).", "rev-vdW-DF2 single point on a slab in our DFT code, with a search for lower electronic states, 3 runs (64 to 71 atoms): 138 to 294 s each on 16 vCPUs (AMD EPYC, Intel Xeon).", "r²SCAN+rVV10 single point on a slab in our DFT code, with a search for lower electronic states, 2 runs (64 to 71 atoms): 241 to 561 s each on 16 vCPUs (AMD EPYC, Intel Xeon).", "optB88-vdW single point on a slab in our DFT code, with a search for lower electronic states, 2 runs (64 to 71 atoms): 277 to 496 s each on 16 vCPUs (Intel Xeon).", "RPBE single point on a slab in our DFT code, with a search for lower electronic states, 2 runs (64 to 71 atoms): 124 to 145 s each on 16 vCPUs (AMD EPYC).", "searches for saddles and their ends with a learned potential, and not DFT (71 atoms): 15 s on one shared H100.", "rev-vdW-DF2 force constants of an adsorbate by finite differences in our DFT code, 2 runs (71 atoms): 541 to 904 s each on 16 vCPUs (AMD EPYC, Intel Xeon)."]}